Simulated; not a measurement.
{"formula": "Ni2TiSn", "space_group": "Fm-3m", "property": "relaxed structure and ground state", "method": {"name": "r²SCANh", "program": "dft", "in_general": "The crystal is relaxed with density functional theory in a plane-wave PAW code, using r²SCANh, a hybrid of r²SCAN with a tenth of exact exchange, with spin. DFT starts from a learned potential's guess (PET-MAD or PET-OMat) where that lies near the starting structure, and from the starting structure too where the guess goes far. A few collinear magnetic orders are tried wherever a moment survives, and the relaxation keeps the starting symmetry unless such an order lowers it. All this is at 0 K, for perfectly ordered crystals, without zero-point energy, spin–orbit coupling, a Hubbard U or long-range dispersion forces. Here r²SCAN relaxes each crystal first and searches its magnetic orders. r²SCANh then relaxes it again on a coarser k-mesh, and its energy is corrected to the usual mesh by the change that r²SCAN shows between the two. That leaves an error of about 2 meV per atom in an insulator, and up to 20 in a metal. Where both functionals give a crystal no moments and a gap of over 0.15 eV, and r²SCAN shows that the coarser mesh displaces its structure, that is corrected in the same way.", "caveats": ["Elemental Ni's magnetic order and energy are in doubt, since its d orbitals have several states. In our tests in HSE06, a ferromagnet of lower symmetry lay 0.05 eV per atom below the cubic one that was compared."]}, "notes": ["r²SCANh began from r²SCAN's result, and ran on a coarser k-mesh. Its energy is corrected to the usual mesh by the change that r²SCAN shows between the two, which in a metal leaves it uncertain by 5 to 20 meV per atom.", "Elemental Ni's magnetic order and energy are in doubt, since its d orbitals have several states. In our tests in HSE06, a ferromagnet of lower symmetry lay 0.05 eV per atom below the cubic one that was compared."], "structure": {"cell": {"a": 6.047}, "sites": [["Ni", "8c", 0.25, 0.25, 0.25], ["Ti", "4a", 0, 0, 0], ["Sn", "4b", 0.5, 0.5, 0.5]], "relaxed_in": "r²SCANh", "starting_structure": "a measured one from the Crystallography Open Database", "before_relaxation": {"space_group": "Fm-3m", "cell": {"a": 6.089}, "sites": [["Ni", "8c", 0.25, 0.25, 0.25], ["Ti", "4a", 0, 0, 0], ["Sn", "4b", 0.5, 0.5, 0.5]]}}, "values": {"volume_Å3_per_atom": 13.82, "density_g_per_cm3": 8.53, "band_gap_eV": 0.0, "magnetic_order": "none"}, "measured": ["Measured at an unlisted temperature: a = 6.089 Å (Jeitschko, Metallurgical Transactions 1, 3159, 1970; COD 1538588). The relaxed volume is 2.1% smaller."], "notes_on_the_results": {"notes": ["Relaxed Ni₂TiSn: space group Fm-3m, 4 atoms in the primitive cell, 13.82 Å³ per atom, 8.53 g/cm³", "Neighbours: Ni has 4 Ti at 2.62 Å, 4 Sn at 2.62 Å and 6 Ni at 3.02 Å. Ti has 8 Ni at 2.62 Å and 6 Sn at 3.02 Å. Sn has 8 Ni at 2.62 Å and 6 Ti at 3.02 Å.", "Formation energy: −0.467 eV per atom, from ferromagnetic fcc Ni (space group Fm-3m), hcp Ti (space group P6_3/mmc) and grey Sn (space group Fd-3m).", "Magnetism: no moments. No lower state with moments came from a search in r²SCAN, or from a start with high spins in r²SCANh.", "r²SCAN had relaxed the crystal to 13.95 Å³ per atom.", "Band gap (r²SCANh): none, so it is a metal."]}, "run_times": {"this_calculation": ["r²SCAN single point, 9 runs: from 3 s (4 atoms, 7×7×7 k-mesh) to 10 s (8 atoms, 256 k-points, spin-polarised, light settings) on 4 vCPUs (Intel Xeon), summing to 53 s.", "r²SCAN relaxation, 2 runs (4 atoms): 6 s (9×9×9 k-mesh, 5 steps) and 12 s (16×16×16 k-mesh, 3 steps) on 4 vCPUs (Intel Xeon).", "r²SCANh single point, 3 runs (4 atoms, 7×7×7 k-mesh): from 20 s to 81 s (spin-polarised) on 16 vCPUs, summing to 2.3 min.", "r²SCANh relaxation (4 atoms, 7×7×7 k-mesh, 4 steps): 55 s on 16 vCPUs (AMD EPYC).", "Together these used 56 vCPU-minutes."]}}